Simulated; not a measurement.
{"formula": "HgZnS2", "space_group": "Pmn2_1", "property": "refractive index and optical absorption", "method": {"name": "r²SCAN by independent particles, moved to HSE06's gap, without excitons, local fields, phonons or spin–orbit coupling", "program": "dft", "known_error": "In our tests on 54 crystals with direct gaps over 1.2 eV, it missed the refractive index measured below the gap by 3% on average, while Abbe numbers were about a quarter too high, and absorption near the edge was often only half the measured."}, "notes": ["If p, d or f levels of Hg form a band edge, spin–orbit coupling mixes them, which can shrink the spread between polarisations.", "The onsets share the error of HSE06's gap. In our tests on 150 semiconductors to which it gave 1 to 4 eV, HSE06 missed the measured gap by 0.3 eV on average, and was up to about 1 eV too narrow in ionic ones."], "caution": "The crystal's structure or ground state is in some doubt; see the notes after the results.", "structure": {"cell": {"a": 3.957, "b": 7.012, "c": 6.495}, "sites": [["Hg", "2a", 0, 0.1002, 0], ["Zn", "2a", 0, 0.4212, 0.4962], ["S", "2a", 0, 0.1066, 0.6062], ["S", "2a", 0, 0.4409, 0.1331]], "relaxed_in": "r²SCAN", "starting_structure": "a calculated one from the Alexandria database"}, "values": {"refractive_index_at_long_wavelengths": 2.53, "electronic_permittivity": 6.41, "refractive_index_at_589_nm": 2.76, "refractive_index_at_589_nm_by_polarisation": {"along a": 2.66, "along b": 2.86, "along c": 2.77}, "birefringence_at_long_wavelengths": 0.08, "birefringence_at_589_nm": 0.197, "abbe_number": null, "onset_of_direct_absorption_at_1_per_μm_eV": 1.6, "onset_above_band_gap_eV": 0.11, "onset_of_direct_absorption_at_10_per_μm_eV": 2.95, "direct_absorption_at_589_nm_per_μm": 5.1, "efficiency_of_an_ideal_solar_cell_0.5_μm_thick_by_direct_absorption_percent": 27.9}, "ground_state": {"method": "r²SCAN", "program": "dft", "energy_above_hull_meV_per_atom": 39, "magnetic_order": "none"}, "notes_on_the_results": {"notes": ["Every transition is moved up by 0.60 eV, which makes the least direct gap 1.49 eV, as in HSE06. That is also its band gap.", "The transition across r²SCAN's least direct gap, at Γ, is allowed: its Kane energy 2|p|²/m is 2.25 eV, as a mean over polarisations (6.7 along a, 0.00 along b and 0.00 along c).", "Some polarisation reaches 1 per μm at 1.51 eV, and at 1.85 eV all of them do, a spread of 0.34 eV. By axis, it is first reached at 1.51 eV along a, 1.79 eV along b and 1.85 eV along c.", "Up to 8 eV, the mean ε₂, smoothed by 0.1 eV, has peaks of 6.5 at 5.5 eV and 8.6 at 7.4 eV.", "Light of 589 nm lies above the direct gap, so the index there is the real part of a complex one, which we haven't tested and which can change fast with the wavelength. The mean index doesn't rise from 656 nm to 486, where it is 2.80 and 2.74, so it has no Abbe number.", "Sunlight (AM1.5G) offers 29.2 mA/cm² above the band gap of 1.49 eV, of which a film 500 nm thick on a mirror, with no reflection at its front, absorbs 25.4. With only the radiative loss of a perfect absorber with that gap, a film's efficiency would be 27.9%.", "The remaining notes are on the crystal's structure and ground state.", "Another structure of this formula, one built by analogy in space group P-4m2, lies 5 meV per atom below the crystal.", "Without spin–orbit coupling, a narrow gap in r²SCAN of a compound of Sb, Te, Hg or Tl can be too wide as well as too narrow."]}, "run_times": {"this_property": ["HSE06 single point with band energies (8 atoms, 108 k-points, bands at 2 k-points): 23 s on 16 vCPUs (AMD EPYC).", "r²SCAN single point with independent-particle optics (8 atoms, 200 k-points, 100-point k-mesh for the optics, 79 bands, k·p interpolation between the k-points): 48 s on 4 vCPUs (Intel Xeon).", "r²SCAN single point with independent-particle optics (8 atoms, 200 k-points, 1 k-point for the optics, 13 empty bands): 29 s on 4 vCPUs (Intel Xeon).", "Together these used 11 vCPU-minutes."]}}